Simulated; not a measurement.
{"formula": "HfS3", "space_group": "Cmcm", "property": "electronic permittivity and Born charges", "method": {"name": "HSE06 perturbation theory, with the ions held, on the structure from r²SCAN+rVV10", "program": "dft", "known_error": "In our tests of HSE06 on 19 crystals without moments, the electronic permittivity was typically 2% from the measured one, and at worst 35% too low."}, "notes": ["Those differ slightly, which adds to the error of any difference between the runs, and can by itself fail a check.", "The indices and the reflectance, at normal incidence, hold well below the gap and above the vibrations, and the polarisability is by Clausius and Mossotti's relation. A single permittivity is a mean over directions, and the single index and the reflectance follow from the mean electronic permittivity. The principal indices are listed lowest first, and the birefringence is their spread.", "Tensors have x along a and y in the plane of a and b, and a Born tensor is that of the atom at its site's listed position, with a row for each direction of the field. An element's sites are numbered in the structure's order.", "The structure's stability wasn't tested in HSE06.", "The values leave out spin–orbit coupling.", "The remaining notes are on the crystal's structure and ground state.", "The gap in r²SCAN+rVV10 is typically 20 to 30% too narrow, by our tests."], "caution": "Some of these results are doubtful; see the notes after them.", "structure": {"cell": {"a": 5.1, "b": 18.193, "c": 3.596}, "sites": [["Hf", "4c", 0, 0.1742, 0.25], ["S", "4c", 0, 0.7239, 0.25], ["S", "8g", 0.2042, 0.9111, 0.25]], "relaxed_in": "r²SCAN+rVV10", "starting_structure": "a calculated one from the Alexandria database"}, "values": {"electronic_permittivity": 6.22, "refractive_index": 2.49, "principal_refractive_indices": [2.183, 2.6, 2.668], "birefringence": 0.484, "reflectance_below_the_gap": 0.183, "electronic_polarisability_Å3_per_formula_unit": 12.6, "electronic_permittivity_tensor": [[6.76, 0, 0], [0, 4.77, 0], [0, 0, 7.12]], "born_charges_e": [{"site": "Hf", "mean": 3.52, "tensor": [[2.9, 0, 0], [0, 2.16, 0], [0, 0, 5.51]]}, {"site": "S1", "mean": -1.87, "tensor": [[-2.26, 0, 0], [0, -1.09, 0], [0, 0, -2.26]]}, {"site": "S2", "mean": -0.83, "tensor": [[-0.32, 0, 0], [-0.48, -0.53, 0], [0, 0, -1.62]]}]}, "ground_state": {"method": "r²SCAN+rVV10", "program": "dft", "energy_above_hull_meV_per_atom": 8, "magnetic_order": "none"}, "notes_on_the_results": {"notes": ["The field's k-mesh was a little too coarse. So HSE06's response is corrected by two thirds of the change that r²SCAN shows from that mesh to a converged one, since HSE06's electronic permittivity changed by about that share in our tests. Uncorrected, the mean electronic permittivity is 6.09.", "Light that passes straight through the layers has indices of 2.600 and 2.668, which differ by 0.067.", "Where the gap without exact exchange is narrow or closed, as it is here, HSE06's electronic permittivity can be far off.", "The remaining notes are on the crystal's structure and ground state.", "The crystal lies 8 meV per atom above another structure of this formula, one from the Materials Project in space group P2_1/m."]}, "run_times": {"this_property": ["HSE06 single point (8 atoms, 48 k-points): 13 s on 16 vCPUs (AMD EPYC).", "HSE06 DFPT permittivity and Born charges with their ground state (8 atoms, 48 k-points): 34 min on 16 vCPUs (AMD EPYC).", "r²SCAN DFPT permittivity and Born charges with their ground state (8 atoms, 48 k-points): 1.8 min on 4 vCPUs (AMD EPYC).", "r²SCAN DFPT permittivity and Born charges with their ground state (8 atoms, 140 k-points, 480-point k-mesh for the density and further k-points of its own for the field's response): 40 s on 16 vCPUs (AMD EPYC).", "Together these used 9.5 vCPU-hours."]}}